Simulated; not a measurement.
{"material": "amorphous SiO₂/largely crystalline HfO₂ with an oxide layer of 75% W and 25% Lu", "family": "dipole layers between amorphous silica and largely crystalline hafnia", "design": {"dopant": "Lu", "codopant": "W", "share": 75}, "added_cations_1e14_per_cm2": {"Lu": 1.81, "W": 5.44}, "method": "Learned potentials made this structure. NEP89 quenched the two films, and PET-MAD relaxed them, and then, with every mass set to 25 u, melted the middle of the stack at 5000 K, held it at 3200 K for 4.5 ps, cooled it to 1400 K in 9 ps and then to 100 K, and relaxed it. r²SCAN at 500 eV (PAW, Γ point, dipole correction) then relaxed it for up to 12 steps, towards 0.12 eV/Å. Atoms tagged 0 stayed where the potentials put them, and those tagged 2 moved as one body. The undoped stacks' and crystalline oxides' values were calculated beforehand in the DFT code, with the same PAW files. A threshold shift is the vacuum step of a blank, which is the same stack with a layer of HfO₂, less this stack's.", "check_against_measurements": "This method missed its check: for six elements, differences between mean shifts were 0.32 V off, where 0.25 was allowed and predicting no change gives 0.44. That supports a large change's direction, and not its size. The other quantities are unchecked. No measured shift was compared for Lu. No measured shift was compared for W.", "limits": "There is no silicon channel, gate metal or fixed charge, and the layer was put at the interface by hand. The potentials have no explicit long-range electrostatics. PET-MAD's energies favour large dipoles more than r²SCAN's do, so it probably exaggerates differences between layers. The slab's free faces can set its gap. The melt's height is fixed by an assumed volume for each oxide, which the added thickness mostly repeats.", "note": "This is one small glass. Its step scatters from glass to glass by 0.6 to 1.2 V, depending on the layer, so only the mean of many is a prediction. A state's shares are as the DFT code divides it among the atoms, and another division would give other shares.", "zero_of_the_shifts": "The blank only adds HfO₂ to HfO₂, which should shift nothing, yet its vacuum step lies 0.26 ± 0.05 V from that of the stack with no layer, for an unknown cause. So the zero of these shifts is unsure by about that much, and those from the blank were mostly more negative than the measured ones. This layer's mean shift is negative from the blank and positive from the stack with no layer, so the calculation doesn't show which way it moves a threshold.", "threshold_shift_of_all_cells_V": {"mean": -0.038, "standard_error": 0.074, "cells": 126, "mean_from_the_stack_with_no_layer": 0.243}, "r2SCAN": {"vacuum_step_hafnia_less_silica_eV": -1.427, "slab_gap_eV": 2.944, "highest_filled_state_shares": {"O": 0.91, "Si": 0.03, "Hf": 0.0, "W": 0.01, "Lu": 0.05}, "lowest_empty_state_shares": {"O": 0.38, "Si": 0.02, "Hf": 0.05, "W": 0.55, "Lu": 0.0}, "threshold_shift_V": -0.196, "largest_force_left_eV_per_angstrom": 1.238, "dopants": {"Lu": {"effective_coordination_number": 5.1, "oxygen_bond_angstrom": 2.186, "share_of_its_oxygens_on_Si": 0.5, "share_of_its_oxygens_on_Hf": 0.0}, "W": {"effective_coordination_number": 4.03, "oxygen_bond_angstrom": 1.803, "share_of_its_oxygens_on_Si": 0.24, "share_of_its_oxygens_on_Hf": 0.44}}, "Si_O_Si_bridges": 43, "oxygens_on_one_Si": 10, "O_O_bonds": 0}, "structure_from_the_learned_potentials": {"cell_angstrom": [10.5, 10.5, 30.0], "elements": "O Si O Si O O O Si Si Si Si O O O O O O O Si O O O O O O O O Si Si O O O Si Si Si Si O O O O O Si O Si Si O O Si O O O Si Si Si O O Si O O O O O O O O O O Si Si O O Si O O O O Hf O Hf O Hf O O O O O O O Hf O O O O Hf O Hf Hf Hf Hf Hf O O O O O O O O Hf Hf O O O O O O O O Hf Hf O O Hf O Hf O O Hf O Hf O Hf O O Hf O Hf O Hf Hf O Hf O O O W O O O W O O O O O W O W Lu O O O W O O O O O Lu O O O W", "tags": "11100011011101111000110011011101001011001111000111100000000100000100000112211211111112122112122122112222121111211122211212222222211211212212112211111111111111111111111111111", "positions_angstrom": [[9.006, 5.146, 12.671], [3.486, 1.939, 12.013], [6.786, 2.554, 9.995], [8.991, 2.382, 6.312], [5.299, 9.043, 7.211], [9.316, 6.219, 5.226], [2.98, 0.782, 12.961], [8.642, 0.295, 11.464], [4.609, 7.704, 7.794], [1.622, 4.028, 11.261], [6.593, 2.543, 11.613], [1.663, 10.085, 9.854], [9.418, 9.768, 7.574], [8.778, 10.466, 14.999], [6.874, 5.676, 9.606], [1.013, 5.517, 11.692], [4.274, 5.174, 9.609], [3.86, 3.095, 8.099], [1.38, 1.75, 6.671], [6.755, 5.609, 5.219], [2.767, 3.422, 12.242], [4.874, 7.641, 9.381], [10.026, 8.776, 5.225], [5.055, 3.831, 5.96], [6.738, 3.979, 12.339], [8.619, 0.755, 9.898], [8.08, 2.36, 7.666], [5.423, 6.236, 10.014], [9.992, 4.936, 11.405], [1.509, 8.571, 11.95], [10.437, 7.407, 7.424], [7.8, 1.59, 12.259], [5.292, 5.45, 5.892], [2.692, 6.386, 6.243], [2.574, 0.759, 9.316], [8.342, 5.941, 8.852], [5.415, 6.627, 11.63], [9.401, 5.422, 9.958], [0.071, 2.704, 6.584], [8.96, 0.892, 5.608], [1.981, 4.122, 9.684], [5.158, 2.51, 16.004], [0.076, 3.384, 11.299], [0.659, 9.4, 10.911], [9.948, 10.167, 6.075], [8.339, 5.241, 7.411], [8.464, 3.611, 5.393], [7.548, 1.518, 8.963], [10.228, 0.02, 11.696], [1.047, 9.367, 14.805], [5.132, 1.99, 12.016], [4.161, 2.634, 6.577], [5.199, 0.071, 7.726], [8.218, 5.172, 5.792], [0.951, 0.298, 6.073], [2.693, 2.35, 5.906], [10.4, 7.28, 5.793], [2.547, 5.174, 7.336], [3.906, 0.121, 8.704], [10.203, 8.543, 9.898], [8.208, 7.57, 8.693], [5.4, 6.366, 7.259], [3.919, 6.022, 5.209], [6.625, 0.3, 8.434], [1.715, 1.569, 8.234], [3.036, 1.73, 10.482], [4.995, 1.237, 6.6], [9.597, 8.398, 8.423], [3.162, 4.442, 8.664], [3.12, 7.67, 7.137], [1.366, 6.71, 5.391], [7.622, 4.782, 13.431], [2.807, 2.833, 20.845], [1.812, 9.676, 24.787], [1.813, 6.178, 24.791], [0.054, 6.132, 21.203], [4.002, 4.559, 20.681], [1.811, 2.676, 24.787], [6.5, 9.84, 19.321], [0.541, 7.847, 19.111], [3.881, 0.937, 20.648], [3.01, 6.249, 20.344], [2.482, 1.063, 19.073], [5.399, 6.132, 21.187], [7.665, 9.074, 17.612], [4.218, 4.428, 22.778], [5.82, 1.676, 14.837], [9.467, 4.434, 22.776], [2.963, 7.927, 24.363], [5.363, 9.789, 21.098], [0.114, 9.667, 21.022], [9.471, 7.926, 22.778], [6.883, 6.4, 17.07], [2.96, 0.927, 24.36], [6.738, 0.929, 22.974], [10.471, 6.294, 17.875], [0.377, 9.676, 23.258], [5.628, 6.178, 23.262], [4.129, 7.846, 20.692], [9.511, 7.781, 20.604], [9.464, 0.933, 22.775], [1.492, 4.428, 22.973], [9.504, 9.68, 24.726], [9.502, 2.681, 24.727], [8.102, 2.772, 20.824], [9.505, 6.178, 24.733], [8.148, 9.418, 20.496], [4.234, 3.925, 15.799], [1.19, 9.862, 19.172], [9.338, 4.489, 20.669], [6.742, 4.43, 22.972], [0.214, 4.526, 19.037], [0.14, 2.809, 21.134], [5.746, 7.854, 19.379], [4.214, 0.928, 22.777], [7.064, 6.178, 24.79], [4.254, 9.679, 24.735], [0.021, 1.131, 19.269], [6.554, 2.668, 19.463], [8.209, 0.929, 24.359], [2.905, 9.473, 20.405], [4.254, 6.176, 24.731], [8.214, 7.927, 24.362], [1.497, 7.928, 22.971], [2.96, 4.426, 24.361], [7.061, 2.68, 24.788], [6.744, 7.927, 22.973], [5.624, 2.679, 23.261], [7.063, 9.677, 24.788], [9.105, 0.876, 20.638], [7.919, 4.187, 18.638], [5.625, 9.677, 23.262], [7.714, 0.986, 19.133], [7.986, 6.017, 20.933], [0.375, 2.678, 23.258], [2.912, 3.989, 18.508], [8.212, 4.429, 24.361], [1.489, 0.927, 22.971], [1.324, 2.734, 19.485], [0.377, 6.179, 23.262], [5.344, 2.654, 21.134], [6.746, 6.094, 19.377], [4.219, 7.934, 22.78], [4.251, 2.678, 24.73], [0.842, 1.445, 15.762], [3.82, 10.267, 16.87], [2.514, 9.314, 17.608], [5.291, 9.614, 17.531], [7.774, 9.639, 12.127], [3.263, 4.96, 17.032], [3.974, 1.613, 16.74], [6.887, 6.175, 13.828], [8.764, 6.822, 18.825], [4.062, 7.069, 14.03], [9.404, 7.435, 16.2], [7.679, 7.832, 16.385], [10.463, 9.857, 17.417], [10.47, 10.454, 15.725], [2.697, 9.306, 13.437], [3.925, 9.688, 15.251], [9.487, 4.92, 16.669], [8.977, 2.258, 16.8], [5.559, 7.441, 13.278], [1.677, 5.701, 16.661], [5.228, 1.045, 19.191], [4.219, 6.291, 17.479], [6.72, 8.433, 14.89], [6.294, 2.97, 17.118], [6.913, 0.04, 13.885], [7.735, 3.986, 14.865], [5.473, 4.483, 19.277], [5.234, 9.163, 12.926], [8.164, 3.735, 16.716]]}, "structure_after_r2SCAN": {"cell_angstrom": [10.5, 10.5, 30.0], "elements": "O Si O Si O O O Si Si Si Si O O O O O O O Si O O O O O O O O Si Si O O O Si Si Si Si O O O O O Si O Si Si O O Si O O O Si Si Si O O Si O O O O O O O O O O Si Si O O Si O O O O Hf O Hf O Hf O O O O O O O Hf O O O O Hf O Hf Hf Hf Hf Hf O O O O O O O O Hf Hf O O O O O O O O Hf Hf O O Hf O Hf O O Hf O Hf O Hf O O Hf O Hf O Hf Hf O Hf O O O W O O O W O O O O O W O W Lu O O O W O O O O O Lu O O O W", "tags": "11100011011101111000110011011101001011001111000111100000000100000100000112211211111112122112122122112222121111211122211212222222211211212212112211111111111111111111111111111", "positions_angstrom": [[8.999, 5.159, 12.582], [3.486, 1.925, 11.99], [6.792, 2.519, 9.948], [8.991, 2.382, 6.312], [5.299, 9.043, 7.211], [9.316, 6.219, 5.226], [3.004, 0.775, 12.956], [8.625, 0.235, 11.401], [4.609, 7.704, 7.794], [1.632, 4.009, 11.256], [6.592, 2.481, 11.552], [1.601, 10.104, 9.8], [9.418, 9.768, 7.574], [8.55, 9.965, 15.047], [6.885, 5.675, 9.616], [1.03, 5.5, 11.674], [4.283, 5.161, 9.595], [3.86, 3.095, 8.099], [1.38, 1.75, 6.671], [6.755, 5.609, 5.219], [2.783, 3.412, 12.234], [4.878, 7.628, 9.38], [10.026, 8.776, 5.225], [5.055, 3.831, 5.96], [6.74, 3.948, 12.191], [8.661, 0.74, 9.857], [8.08, 2.36, 7.666], [5.425, 6.22, 10.002], [10.019, 4.93, 11.353], [1.607, 8.555, 11.841], [10.437, 7.407, 7.424], [7.782, 1.519, 12.207], [5.292, 5.45, 5.892], [2.692, 6.386, 6.243], [2.562, 0.748, 9.305], [8.342, 5.941, 8.852], [5.376, 6.561, 11.623], [9.443, 5.41, 9.907], [0.071, 2.704, 6.584], [8.96, 0.892, 5.608], [1.989, 4.11, 9.684], [5.115, 2.472, 15.741], [0.086, 3.373, 11.275], [0.671, 9.374, 10.881], [9.948, 10.167, 6.075], [8.339, 5.241, 7.411], [8.464, 3.611, 5.393], [7.568, 1.497, 8.938], [10.19, -0.076, 11.707], [0.858, 9.165, 14.369], [5.128, 1.937, 11.935], [4.161, 2.634, 6.577], [5.199, 0.071, 7.726], [8.218, 5.172, 5.792], [0.951, 0.298, 6.073], [2.693, 2.35, 5.906], [10.4, 7.28, 5.793], [2.547, 5.174, 7.336], [3.906, 0.121, 8.704], [10.204, 8.508, 9.894], [8.208, 7.57, 8.693], [5.4, 6.366, 7.259], [3.919, 6.022, 5.209], [6.625, 0.3, 8.434], [1.715, 1.569, 8.234], [2.995, 1.713, 10.481], [4.995, 1.237, 6.6], [9.597, 8.398, 8.423], [3.162, 4.442, 8.664], [3.12, 7.67, 7.137], [1.366, 6.71, 5.391], [7.622, 4.72, 13.286], [2.712, 2.807, 20.468], [1.701, 9.667, 24.423], [1.702, 6.169, 24.427], [-0.041, 6.13, 20.84], [3.875, 4.612, 20.305], [1.7, 2.667, 24.423], [6.484, 9.782, 19.002], [0.431, 7.888, 18.742], [3.789, 0.915, 20.359], [2.873, 6.282, 19.962], [2.498, 0.994, 18.607], [5.227, 6.183, 20.808], [7.893, 8.995, 17.568], [4.106, 4.42, 22.413], [5.777, 1.584, 14.618], [9.356, 4.425, 22.412], [2.852, 7.918, 23.998], [5.265, 9.766, 20.737], [0.011, 9.625, 20.698], [9.36, 7.917, 22.414], [6.971, 6.559, 16.806], [2.849, 0.918, 23.996], [6.627, 0.92, 22.61], [10.504, 6.239, 17.556], [0.266, 9.667, 22.894], [5.517, 6.169, 22.898], [3.979, 7.911, 20.273], [9.411, 7.777, 20.267], [9.353, 0.924, 22.411], [1.381, 4.42, 22.609], [9.392, 9.671, 24.362], [9.39, 2.672, 24.363], [8.011, 2.774, 20.483], [9.394, 6.169, 24.369], [8.061, 9.431, 20.251], [4.267, 3.903, 15.451], [1.22, 9.784, 18.975], [9.243, 4.524, 20.273], [6.631, 4.421, 22.607], [0.221, 4.456, 18.697], [0.036, 2.8, 20.755], [5.675, 7.864, 19.009], [4.102, 0.919, 22.413], [6.953, 6.169, 24.426], [4.143, 9.67, 24.371], [0.018, 1.05, 18.986], [6.483, 2.642, 19.132], [8.098, 0.92, 23.995], [2.711, 9.611, 20.49], [4.143, 6.167, 24.366], [8.102, 7.918, 23.997], [1.386, 7.919, 22.607], [2.849, 4.417, 23.997], [6.95, 2.671, 24.424], [6.633, 7.918, 22.609], [5.513, 2.67, 22.897], [6.952, 9.668, 24.424], [9.04, 0.887, 20.302], [7.862, 4.157, 18.352], [5.514, 9.668, 22.898], [7.633, 0.974, 18.82], [7.82, 6.002, 20.641], [0.264, 2.67, 22.894], [2.903, 4.011, 18.152], [8.1, 4.42, 23.997], [1.378, 0.918, 22.606], [1.252, 2.698, 19.125], [0.266, 6.17, 22.897], [5.25, 2.562, 20.753], [6.657, 6.091, 19.027], [4.108, 7.925, 22.416], [4.14, 2.669, 24.366], [0.327, 1.346, 14.792], [3.92, 10.338, 17.046], [3.086, 9.073, 18.107], [5.59, 9.738, 16.98], [7.686, 9.582, 11.975], [3.279, 4.954, 16.663], [3.941, 1.66, 16.523], [6.862, 6.06, 13.767], [8.816, 6.578, 18.606], [4.068, 6.788, 14.091], [9.506, 7.439, 15.987], [7.814, 7.975, 16.148], [11.002, 9.989, 16.994], [10.377, 10.267, 15.321], [2.77, 9.278, 13.361], [3.386, 9.705, 15.484], [9.454, 4.88, 16.394], [9.032, 2.185, 16.618], [5.503, 7.303, 13.3], [1.687, 5.703, 16.319], [5.08, 0.886, 18.785], [4.268, 6.243, 17.155], [6.624, 8.329, 14.683], [6.286, 2.933, 16.837], [6.739, -0.117, 13.711], [7.769, 3.813, 14.632], [5.417, 4.47, 18.982], [5.019, 9.035, 12.934], [8.179, 3.643, 16.468]]}, "run_times": ["melt and quench of 2 cells with the learned potential PET-MAD, 64 runs (173 atoms): 2,756 to 6,761 s each on 4 vCPUs (AMD EPYC, Intel Xeon).", "r²SCAN relaxation, 127 runs (173 atoms): 136 to 1,190 s each on 16 vCPUs (AMD EPYC, Intel Xeon).", "HSE06 single point, 4 runs (173 atoms): 491 to 932 s each on 16 vCPUs (AMD EPYC, Intel Xeon)."]}